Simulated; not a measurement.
{"series": "XPS lines: Y in place of the oxide's cation at the interface, for monoclinic HfO₂ between electrodes, by the electrode", "what_changes": "the electrode. The atom with the hole differs too, as each member says", "about": "These values are gathered from the members' own records, and the series may have further members that aren't given here. A pair of members is compared in the methods that have both. The methods disagree on it if two put it in opposite orders, each by more than any stated margin, and it's otherwise too close to tell if one is within that margin. Signs are counted likewise. A percentage is null where the mean size is within the margin. Agreement between methods doesn't show that they're right.", "quantities": [{"quantity": "the change that the defect makes in an atom's O 1s binding energy, in eV", "methods_and_checks": ["XPS binding energies by ΔSCF in VASP 6.6.1, with plane waves to 420 eV and PAW potentials, in the meta-GGA r²SCAN, the meta-GGA LAK and the GGA PBEsol, each self-consistent. A binding energy is the total energy with one core electron taken from one atom, less the ground state's, with the atoms held. The valence electrons relax about the hole. The hole is spherical and has no spin, and the other core electrons are frozen, so there are no multiplets, spin–orbit splittings, satellites or widths. The structures were relaxed beforehand in our DFT code's r²SCAN. The runs have the one k-point (¼, ¼, 0), 0.2 eV of Gaussian smearing and no spin. The electron goes to the Fermi level, so the cell stays neutral. The hole's periodic images are removed by this study's own model of a Gaussian charge between grounded plates, with the oxide's calculated optical permittivity. The metal's electrons screen the hole, partly on its own atom, whose gain is counted in the bands within about 1 eV of the Fermi level. Holes are made only in the metal and within about 5.5 Å of it, since in so small a cell a further one and its images can pull the oxide's conduction band down to the Fermi level. The defect has the lowest form that a search found near its site, from starts that were built by rule or proposed by learned potentials. It's named as it was built, and its bonds show what it became. Only a few of the added and near atoms have a hole. Most near ones were picked for a bond to an added atom or for the largest change of their potential in our DFT code, so they aren't typical. The Fermi level sets its charge. Its own images are removed by that model too, with the static permittivity and a charge that is fitted to the far atoms' levels. Each binding energy is calculated as a difference from the same line in a gas, and put on an absolute scale by the measured O 1s at 539.9 eV in H₂O (as given in Huang, J. Chem. Theory Comput., 20, 7990, 2024). A shift uses no measured value. Against measurements, this study's HSE06 values (r²SCAN's at metals) were off on average by 0.32 eV (28.4%) in 55 shifts of atoms at interfaces or defects (with the right sign in 50 of the 51 of 0.3 eV or more), 0.33 eV (12.1%) in 16 shifts between layers (with the right sign in 16 of the 16 of 0.3 eV or more) and 0.42 eV (42% of a typical shift of 1 eV) in 38 lines counted from another element's or from a metal's Fermi level. Our marks are 25% with nine right signs in ten for each of the first two groups, and 0.5 eV for the third. By those, the first misses. Without GeO₂'s values, whose miss led us to change Ge's PAW file, the first group was 0.29 eV (26.6%) off, and the first misses. 49 more measured values have no calculated one. A measured peak's assignment to a bonding is itself often inferred, and some were measured on another shell, as Ga's and Ge's 3d. Of the shifts in the first two groups, O's 12 were 0.50 eV (32.1%) off. As a test of the frozen core, HSE06's shifts between gas molecules were set against all-electron ΔSCF in PySCF: O 1s was, on average over 15 shifts, 0.02 eV (1%) off. Each value is one atom's, in one small model, and atoms of one bonding differ by a few tenths of an eV in a glass. The core is frozen but for the hole."], "members": [{"member": "Mo(110) with 5.6 more O per nm², on the oxide's (010) face: Y in place of Hf (built at Hf91), 3.0 Å into the monoclinic HfO₂(010) from the electrode's outer plane at interface 1: O79, 3.4 Å from the defect's centre, with bonds to two Mo and one Hf", "note": "With the defect, O79 lies 1.7 Å from its own site in the clean stack.", "r²SCAN": 0.39, "LAK": 0.39, "PBEsol": 0.4}, {"member": "TiN(001), on the oxide's (010) face: Y in place of Hf (built at Hf136), 2.8 Å into the monoclinic HfO₂(010) from the electrode's outer plane at interface 1: O128, bonded to the added Y, with bonds to one Hf, one Ti and one Y", "r²SCAN": -0.57, "LAK": -0.58, "PBEsol": -0.54}, {"member": "Ti₃AlC(001), on the oxide's (001) face: Y in place of Hf (built at Hf114), 2.9 Å into the monoclinic HfO₂(001) from the electrode's outer plane at interface 1: O134, bonded to the added Y, with bonds to two Hf and one Y", "r²SCAN": -0.26, "LAK": -0.27, "PBEsol": -0.26}], "agreement": {"margin": 0.1, "all methods": {"on_each_member's_sign": {"agree": 3, "disagree": 0}, "on_each_pair's_order": {"agree": 3, "disagree": 0}}, "LAK against r²SCAN": {"on_each_member's_sign": {"agree": 3, "disagree": 0}, "on_each_pair's_order": {"agree": 3, "disagree": 0}, "mean_difference": -0.00667, "mean_absolute_difference_as_percent_of_the_mean_size": 1.6, "mean_absolute_difference_in_changes_between_members_as_percent_of_their_mean_size": 1.0}, "PBEsol against r²SCAN": {"on_each_member's_sign": {"agree": 3, "disagree": 0}, "on_each_pair's_order": {"agree": 3, "disagree": 0}, "mean_difference": 0.0133, "mean_absolute_difference_as_percent_of_the_mean_size": 3.3, "mean_absolute_difference_in_changes_between_members_as_percent_of_their_mean_size": 3.1}}}, {"quantity": "the added atom's Y 3d binding energy from the Fermi level, less that of gaseous YF₃ from the vacuum, in eV", "methods_and_checks": ["XPS binding energies by ΔSCF in VASP 6.6.1, with plane waves to 420 eV and PAW potentials, in the meta-GGA r²SCAN, the meta-GGA LAK and the GGA PBEsol, each self-consistent. A binding energy is the total energy with one core electron taken from one atom, less the ground state's, with the atoms held. The valence electrons relax about the hole. The hole is spherical and has no spin, and the other core electrons are frozen, so there are no multiplets, spin–orbit splittings, satellites or widths. The structures were relaxed beforehand in our DFT code's r²SCAN. The runs have the one k-point (¼, ¼, 0), 0.2 eV of Gaussian smearing and no spin. The electron goes to the Fermi level, so the cell stays neutral. The hole's periodic images are removed by this study's own model of a Gaussian charge between grounded plates, with the oxide's calculated optical permittivity. The metal's electrons screen the hole, partly on its own atom, whose gain is counted in the bands within about 1 eV of the Fermi level. Holes are made only in the metal and within about 5.5 Å of it, since in so small a cell a further one and its images can pull the oxide's conduction band down to the Fermi level. The defect has the lowest form that a search found near its site, from starts that were built by rule or proposed by learned potentials. It's named as it was built, and its bonds show what it became. Only a few of the added and near atoms have a hole. Most near ones were picked for a bond to an added atom or for the largest change of their potential in our DFT code, so they aren't typical. The Fermi level sets its charge. Its own images are removed by that model too, with the static permittivity and a charge that is fitted to the far atoms' levels. Each binding energy is calculated as a difference from the same line in a gas. A shift uses no measured value. Against measurements, this study's HSE06 values (r²SCAN's at metals) were off on average by 0.32 eV (28.4%) in 55 shifts of atoms at interfaces or defects (with the right sign in 50 of the 51 of 0.3 eV or more), 0.33 eV (12.1%) in 16 shifts between layers (with the right sign in 16 of the 16 of 0.3 eV or more) and 0.42 eV (42% of a typical shift of 1 eV) in 38 lines counted from another element's or from a metal's Fermi level. Our marks are 25% with nine right signs in ten for each of the first two groups, and 0.5 eV for the third. By those, the first misses. Without GeO₂'s values, whose miss led us to change Ge's PAW file, the first group was 0.29 eV (26.6%) off, and the first misses. 49 more measured values have no calculated one. A measured peak's assignment to a bonding is itself often inferred, and some were measured on another shell, as Ga's and Ge's 3d. As a test of the frozen core, HSE06's shifts between gas molecules were set against all-electron ΔSCF in PySCF: Y 3d was, in one shift, 0.09 eV (8%) too large. Each value is one atom's, in one small model, and atoms of one bonding differ by a few tenths of an eV in a glass. The core is frozen but for the hole."], "members": [{"member": "Mo(110) with 5.6 more O per nm², on the oxide's (010) face: Y in place of Hf (built at Hf91), 3.0 Å into the monoclinic HfO₂(010) from the electrode's outer plane at interface 1: Y256, added, with bonds to six O and one Mo", "note": "With the defect, O79 lies 1.7 Å from its own site in the clean stack.", "r²SCAN": -8.79, "LAK": -8.71, "PBEsol": -8.78}, {"member": "TiN(001), on the oxide's (010) face: Y in place of Hf (built at Hf136), 2.8 Å into the monoclinic HfO₂(010) from the electrode's outer plane at interface 1: Y289, added, with bonds to seven O and one N", "r²SCAN": -8.16, "LAK": -7.98, "PBEsol": -8.29}, {"member": "Ti₃AlC(001), on the oxide's (001) face: Y in place of Hf (built at Hf114), 2.9 Å into the monoclinic HfO₂(001) from the electrode's outer plane at interface 1: Y277, added, with bonds to six O and one Al", "note": "In r²SCAN, LAK and PBEsol the hole on Y277 with the defect takes much of an electron from the metal, so its line is a well-screened state's, up to about 1 eV under the poorly screened one.", "r²SCAN": -8.3, "LAK": -8.2, "PBEsol": -8.35}], "agreement": {"margin": 0.1, "all methods": {"on_each_member's_sign": {"agree": 3, "disagree": 0}, "on_each_pair's_order": {"agree": 2, "disagree": 0, "too_close_to_tell": 1}}, "LAK against r²SCAN": {"on_each_member's_sign": {"agree": 3, "disagree": 0}, "on_each_pair's_order": {"agree": 3, "disagree": 0}, "mean_difference": 0.12, "mean_absolute_difference_as_percent_of_the_mean_size": 1.4, "mean_absolute_difference_in_changes_between_members_as_percent_of_their_mean_size": 15.9}, "PBEsol against r²SCAN": {"on_each_member's_sign": {"agree": 3, "disagree": 0}, "on_each_pair's_order": {"agree": 2, "disagree": 0, "too_close_to_tell": 1}, "mean_difference": -0.0567, "mean_absolute_difference_as_percent_of_the_mean_size": 0.8, "mean_absolute_difference_in_changes_between_members_as_percent_of_their_mean_size": 22.2}}}]}